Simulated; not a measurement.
{"formula": "Fe2MnAl", "space_group": "I4mm", "property": "core-level shift in X-ray photoemission", "of": {"line": "Al 2p", "reference": "aluminium, in space group 225"}, "method": {"name": "r²SCAN without spin–orbit coupling, with a core electron lifted to the Fermi level on one atom in a supercell of 64 atoms, and the valence electrons relaxed (ΔSCF). Our own script subtracts the reference crystal's result", "program": "VASP 6.6.1", "known_error": "Our only tests on magnets were ten lines of Fe, Co, Ni, NiO, Co₃Sn₂S₂, CuBi₂O₄ and VN (to which r²SCAN gives moments), of which divalent Cu's lay 1.5 eV below the measured one, and the others from 0.7 below to 0.4 above, while in ionic oxides without moments most lines were about 1 eV too high."}, "notes": ["The spins were started in the crystal's antiferromagnetic order. The reference, aluminium, is calculated with no moments allowed, so any shift includes what the moments themselves do.", "A positive shift is a higher binding energy than the reference's. The initial-state part is from the level's depth in the ground state, and the screening part is positive where the hole is screened less well than in the reference. Satellites, vibrations and surfaces are left out.", "The level's depth is from the crystal's own cell, and the screening part from two runs of the supercell with the same settings, with the hole and without. There the hole's atom is a species of its own, and the others may have softer PAW files.", "The reference was calculated at its measured structure.", "The remaining notes are on the crystal's structure and ground state.", "r²SCAN puts the magnetic metals Cr, Fe and Co too low in energy beside many of their compounds, so one that has been made can seem unstable, most of all where that element is among its competing phases.", "A non-collinear magnetic order, of which none was calculated, may be lower.", "r²SCAN can give a metal moments that are too large, or that the real one lacks, and can choose the wrong order."], "caution": "The crystal's structure or ground state is in some doubt; see the notes after the results.", "structure": {"cell": {"a": 3.622, "c": 7.716}, "sites": [["Fe", "4b", 0, 0.5, 0], ["Mn", "2a", 0, 0, 0.2472], ["Al", "2a", 0, 0, 0.7484]], "relaxed_in": "r²SCAN", "starting_structure": "a calculated one from the Materials Project"}, "values": {"binding_energy_from_the_fermi_level_eV": 71.84, "binding_energy_shift_eV": -0.86, "initial_state_part_eV": -1.13, "screening_part_eV": 0.27, "counted_from": "the Fermi level", "reference_counted_from": "the Fermi level"}, "ground_state": {"method": "r²SCAN", "program": "our DFT code", "energy_above_hull_meV_per_atom": 85, "magnetic_order": "antiferromagnetic"}, "notes_on_the_results": {"notes": ["The remaining notes are on the crystal's structure and ground state.", "The crystal's structure is within 0.1 Å of space group I4/mmm.", "The crystal's relaxation began in space group Fm-3m with 4 atoms in the primitive cell, and didn't keep that symmetry.", "Another structure of this formula, one from the Materials Project in space group F-43m, lies 71 meV per atom below the crystal."]}, "run_times": {"this_property": ["VASP, r²SCAN ground state with its core levels, 2 runs: 12 s (1 atom, 23×23×23 k-mesh) and 5.2 min (8 atoms, 968 k-points, spin-polarised) on 16 vCPUs.", "VASP, r²SCAN ΔSCF core-level binding energy from a ground state and a core-hole run, 2 runs: 77 s (27 atoms, 4×4×4 k-mesh) and 33 min (64 atoms, 3×3×3 k-mesh, spin-polarised) on 16 vCPUs (AMD EPYC).", "Together these used 11 vCPU-hours.", "Its runs, timed or not, include those on its reference."]}}